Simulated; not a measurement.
{"property": "binding energies and charge levels of a defect pair", "host": "In₀.₅Ga₀.₅As, with In and Ga in alternate (001) planes (the real alloy is mostly random)", "formula": "InGaAs2", "space_group": "P-4m2", "defect": "Si on a site of Ga next to Sn on a site of In", "symbol": "Si_Ga–Sn_In", "method": "The defects' values and the gaps are calculated by DFT, and not measured. The main ones are the hybrid HSE06's, with r²SCAN's beside them where those were obtained. The program is the DFT code, a plane-wave PAW code, at 420 eV, with one mean-value k-point in each supercell. In every functional the cell is held at r²SCAN's lattice, and the host's sites and the distances between them are r²SCAN's. At each charge r²SCAN relaxed many starts in the small cell (sites, bonds made or broken, spins and random moves), and the best of those in the main cell. HSE06 then relaxed the best few at the charges that might be stable, with further starts where a carrier might settle on one atom. In the main cell the lowest states' energies add r²SCAN's change from that k-point to a 2×2×2 mesh. Charged cells have Kumagai and Oba's correction (Phys. Rev. B 89, 195205), by our own code, with the static permittivity. Band edges are the perfect crystal's in the same functional, a hybrid's from a coarse mesh plus r²SCAN's change to a fine one, and they aren't shifted to the measured gap. As a check of the size, r²SCAN's lowest structures were relaxed again in the large cell. There is no spin–orbit coupling, dispersion term or vibrational energy. Each run's spin is collinear and fixed. Open shells with no net spin were tried only on dangling bonds in a covalent crystal, or where some moments had turned over by themselves. Holes on separate anions were mostly tried only with parallel spins, so their net spin is undecided.", "known_error": "Against 60 measured levels of pairs, most of them in Si and none a deep one in an oxide, this method's HSE06 missed by 0.09 eV on average and by at most 0.42, so close levels or spins may be in the wrong order, and 14 of the 60 came out metastable or at or beyond a band's edge. Against 18 measured binding energies HSE06 missed by 0.21 eV on average and by at most 0.74, nearly always binding too strongly. Other functionals' values weren't checked against measurements. Levels in wide-gap oxides and nitrides are probably less sure, since they move with the share of exact exchange. The large cell moved about 95% of r²SCAN's levels and bindings by 0.09 eV or less, though it tends to move a layered host's further. Searching 61 defects again, with three times the random moves, found a lower state in HSE06 for 5 of them, by 0.2 to 0.5 eV, and at 7 of 183 stable charges.", "definitions": "The two parts are nearest neighbours of their kinds of site, and an interstitial lies beside its partner or on an atom beside it. A binding energy is the separate parts' energy less the pair's, so it's positive where they attract. At a fixed charge the parts share it in the cheapest way that their counted states allow, which may leave a hole (h⁺) or an electron (e⁻) to the crystal. At a given Fermi level each has its own stable charge, and electrons come and go at that level. A neutral defect is the lowest of its neutral state and its charged ones with their carriers given to the crystal, at the band's edge or self-trapped. Each charge has the lowest sites, shape and spin that were found for it, so a level may join states on unlike sites. Levels are thermodynamic. Stable charges, structures and unlabelled values are HSE06's. A level at or just beyond an edge is of a localised state, and may lie inside the real gap, above all where HSE06's is too narrow. Another functional's values are for the same charges, from its own valence band, and may lie outside its own gap. They're left out where no such state was obtained in it, or its lowest isn't counted. A state isn't counted if a carrier has over 30% of its weight spread on the far half of the atoms, so shallow, hydrogen-like levels are missing, and such a donor or acceptor shows as charged across the gap. Nor is one in which the host breaks down at an extreme charge, by joining its anions with more holes than the parts bring or by further atoms leaving their sites, though most that have a milder charge's shape do count, as do most pairs with v_O at +2. Such states weren't searched in full. A state's energy is its cell's less the perfect cell's, with its electrons exchanged at the valence band's top and no reservoir for its atoms. Its nearest atoms are in Å from its middle. An atom's moment is the spin in its share of the cell, which can be a neighbour's dangling bond's. A small v is a vacancy.", "notes_with_values_in_HSE06_unless_they_name_another_method": [], "band_gap_eV": {"HSE06": 0.63, "r2SCAN": 0.29}, "binding_energies": {"at_fixed_charge": [{"reaction": "Si_Ga(+1) + Sn_In(+1) → Si_Ga–Sn_In(+2)", "binding_eV": {"HSE06": -0.27, "r2SCAN": -0.26, "r2SCAN_in_the_large_cell": -0.26}}], "by_fermi_level_in_HSE06": [{"fermi_level": "the valence band's top", "reaction": "Si_Ga(+1) + Sn_In(+1) → Si_Ga–Sn_In(+2)", "binding_eV": {"HSE06": -0.27}}, {"fermi_level": "mid-gap", "reaction": "Si_Ga(+1) + Sn_In(+1) → Si_Ga–Sn_In(+2)", "binding_eV": {"HSE06": -0.27}}, {"fermi_level": "the conduction band's bottom", "reaction": "Si_Ga(+1) + Sn_In(+1) → Si_Ga–Sn_In(+2)", "binding_eV": {"HSE06": -0.27}}], "between_neutral_defects_in_HSE06": {"binding_eV": {"HSE06": -0.27}, "with_their_carriers_in_the_crystal": ["Si_Ga–Sn_In(+2)", "Si_Ga(+1)", "Sn_In(+1)"]}}, "stable_charges_in_HSE06": [2], "charge_transition_levels": [], "parts_alone": {"Si_Ga": {"stable_charges_in_HSE06": [1], "charge_transition_levels": []}, "Sn_In": {"stable_charges_in_HSE06": [1], "charge_transition_levels": []}}, "states": [{"method": "HSE06, with r²SCAN's change to the finer mesh in its energy", "charge": 2, "stable_for_fermi_levels_eV": [0.0, 0.63], "net_spin_μB": 0, "structure": "One Si lies on a 4-fold site of Ga, with 4 As at 2.40 to 2.44 Å. One Sn lies on a 4-fold site of In, with 4 As at 2.61 to 2.65 Å. Those two atoms are 4.17 Å apart.", "energy_eV": {"HSE06": 2721.18}, "of_which_Kumagai_Oba_correction_eV": 0.324, "nearest_atoms": ["Si 1.04 1.04 1.48", "Sn -1.04 -1.04 -1.48", "As 3.03 1.06 0.15", "As 1.02 -0.95 2.82", "As 1.00 3.05 2.80", "As -1.00 1.07 0.14", "As 1.02 -1.03 -3.08", "As -1.07 -3.11 0.10", "As -3.13 -1.02 -3.05"]}], "search": {"charges_tried": [0, 1, 2, 3, 4], "r2SCAN_relaxations_in_the_small_cell": 245, "r2SCAN_relaxations_in_the_main_cell": 13, "HSE06_relaxations": 1}, "host_crystal": {"lattice": "relaxed in r²SCAN", "primitive_cell_Å": ["4.1527 0.0000 0.0000", "0.0000 4.1527 0.0000", "0.0000 0.0000 5.9236"], "atoms_Å": ["In 0.0000 0.0000 0.0000", "Ga 2.0764 2.0764 2.9618", "As 0.0000 2.0764 1.5987", "As 2.0764 0.0000 4.3249"], "static_permittivity_in_r2SCAN_xx_yy_zz": [13.7, 13.7, 13.3], "supercells": {"small": {"atoms": 64, "nearest_image_Å": 11.7}, "main": {"atoms": 216, "nearest_image_Å": 17.6, "matrix": [[3, -3, 0], [3, 3, 0], [0, 0, 3]], "k_point": [0.23, -0.23, -0.25]}, "large": {"atoms": 408, "nearest_image_Å": 24.2}}}, "run_times": ["search of many r²SCAN relaxations, four at a time, in the small cell, 9 runs (64 atoms): 1,123 to 2,592 s each on 16 vCPUs (AMD EPYC).", "r²SCAN relaxation, in the main cell, 14 runs: 7 to 19 s each on one H100.", "HSE06 band edges, in the primitive cell (4 atoms): 13 s on 32 vCPUs (AMD EPYC).", "r²SCAN band edges, in the primitive cell, 2 runs (4 atoms): 5 to 14 s each on 32 vCPUs (AMD EPYC).", "HSE06 relaxation, in the main cell, 2 runs: 20 s each on one H100.", "r²SCAN single point, in the main cell on 2×2×2 k-points, 5 runs: 11 to 13 s each on one H100.", "r²SCAN single point, in the main cell: 5 s on one H100.", "r²SCAN relaxation, in the large cell, 2 runs: 15 to 18 s each on one H100."]}